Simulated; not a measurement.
{"formula": "SrMgAu2Si2", "space_group": "P-3m1", "property": "optical response and colour of a metal", "method": {"name": "r²SCAN", "program": "dft", "known_error": "In our tests on 21 metals, its reflectance near 633 nm missed the measured one by 4 percentage points in the median, but by 19 to 28 in copper, TiN and AuAl₂, and in an earlier test by 38 in VN."}, "notes": ["The spectrum is that of independent particles, without local fields or spin–orbit coupling. The free electrons' damping isn't calculated, but taken as 0.1 eV. The transitions between bands are smeared by 0.1 eV, and their lifetimes, which would smooth peaks and dips, are left out.", "A reflectance is a flat surface's at normal incidence, and the colour is that of its mirror reflection in daylight. They and ε are means over polarisations. The film is free-standing and has that mean ε, and the sunlight is AM1.5G. The sphere is far smaller than the wavelength, and a value for a range is a mean over photon energy. The dip is the lowest clear local minimum from 390 to 750 nm, and its place is only rough.", "r²SCAN puts the filled d bands of Au too high, so any transitions from them begin too low, in a true metal by some tenths of an eV.", "The lowest plasmon is taken as the first energy at which ε₁ rises through zero with an ε₂ under 2, or under 5 if that zero is sharp. The strongest peak of energy loss can lie far higher. Over 8 eV ε₁ often grazes zero, so the plasmon can be many eV wide, and another zero could have counted. Its energy hasn't been tested against measurement."], "values": {"unscreened_plasma_energy_of_free_electrons_eV": 4.66, "least_unscreened_plasma_energy_over_polarisations_eV": 4.03, "polarisation_of_plasmon_and_onset": "across c", "lowest_plasmon_eV": 13.88, "interband_onset_eV": null, "reflectance_percent": {"450 nm": 41, "550 nm": 42, "633 nm": 48, "650 nm": 48}, "permittivity_at_633_nm": {"ε1": 0.8, "ε2": 14}, "dip_in_reflectance": {"wavelength_nm": 510, "reflectance_percent": 40}, "interband_ε2": {"0.5 eV": 46, "0.75 eV": 25, "1 eV": 18, "1.25 eV": 16, "1.5 eV": 11, "2 eV": 13, "3 eV": 12, "5 eV": 5.7}, "colour_CIELAB": {"L*": 71, "a*": 5, "b*": 3, "C*": 5}, "sunlight_absorbed_by_an_opaque_piece_percent": 47, "daylight_through_a_10_nm_film_percent": 37, "width_of_hyperbolic_range_eV": 0.0, "absorption_of_a_small_sphere_in_water_um2_per_um3": {"400 to 700 nm": 18, "700 to 1350 nm": 8.3}, "mean_interband_ε2_from_800_to_2500_nm": 22}, "structure": {"cell": {"a": 4.336, "c": 7.473}, "sites": [["Sr", "1a", 0, 0, 0], ["Mg", "1b", 0, 0, 0.5], ["Au", "2d", "1/3", "2/3", 0.3138], ["Si", "2d", "1/3", "2/3", 0.7115]], "relaxed_in": "r²SCAN", "starting_structure": "a calculated one from the Alexandria database"}, "ground_state": {"method": "r²SCAN", "program": "dft", "energy_above_hull_meV_per_atom": 64, "magnetic_order": "none"}, "notes_on_the_results": {"notes": ["The free electrons' plasma energy is 4.66 eV (4.9 across c and 4.0 along c). The plasmon is given for light polarised across c, where the crystal conducts best. That polarisation's ε₁ first rises through zero at 2.17 eV, but with an ε₂ of 11 that is too damped to count as a plasmon. The lowest zero that is sharp, or has little loss, is the plasmon at 13.88 eV.", "Up to 8 eV, the mean ε₂ of the transitions between bands has local peaks of 47 at 0.4 eV and 13 at 3.3 eV. For light polarised across c, the ε₂ of the transitions between bands is already over 1 at 0.3 eV, the lowest energy that is looked at, so no onset is given. A clear window, in which it stays under 1 just above the plasmon, is looked for only where the plasmon lies under 5 eV.", "At 633 nm, by axis, ε is −1.2 + 12i across c and 4.8 + 17i along c.", "The absorption of a small sphere of it in water has no strong, clear peak between 0.5 and 5 eV, but rises to 80 μm² per μm³ by 5 eV. The sphere's plasmon needs ε₁ near −3.5 and a small ε₂.", "From 4.90 eV to 6.39 eV, ε₁ is negative for one polarisation and positive for another, and that is the widest of several such stretches. But to count as hyperbolic it has to be larger in size than ε₂ in both, and no such range is 0.05 eV wide. Within that stretch it comes nearest at 5.76 eV, where ε is −2.5 + 4.1i across c and 1.5 + 5.3i along c."]}, "run_times": {"this_property": ["r²SCAN single point with independent-particle optics (6 atoms, 576 k-points, 75 bands, k·p interpolation between the k-points): 59 s on 4 vCPUs (AMD EPYC)."]}}